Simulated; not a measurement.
{"formula": "Au2(Se2O5)(SeO3)2", "space_group": "C2/c", "property": "point defect", "of": {"defect": "N on O's site", "site": ["O", "8f", 0.0966, 0.0102, 0.499]}, "method": {"name": "r²SCAN supercell at one k-point, searched from several starting structures in PBEsol, relaxed in VASP, given its energies by single points in our DFT code, corrected for its size, and set against HSE06's band edges", "program": "VASP 6.6.1 for the supercells' structures, with our DFT code for their energies, our DFT code for the band edges and the permittivity, and pydefect 0.10.1 for the correction", "known_error": "Twenty-four acceptors' levels were 0.26 eV from measured ones on average, and mostly too deep; formation energies were 0.5 eV off for Schottky and Frenkel pairs, nearly all in halides, and a like calculation of neutral oxygen vacancies was 0.8 eV off. All those tests but the oxygen vacancies' had VASP's energies for the supercells, and not our DFT code's. The cells weren't relaxed again in our DFT code, which would usually change the energies only slightly. A capture's relaxation and emission peak are more sensitive to that."}, "notes": ["The remaining notes are on the crystal's structure and ground state.", "In our tests on compounds of Rh, Ir, Pd, Pt or Au with oxygen or a halogen, the gap in r²SCAN was typically 30 to 50% narrower than HSE06's, which may itself be too wide."], "caution": "Some of these results are doubtful; see the notes after them.", "structure": {"cell": {"a": 20.503, "b": 4.189, "c": 13.412, "beta": 115.25}, "sites": [["Au", "4a", 0, 0, 0], ["Au", "4c", 0.25, 0.25, 0], ["Se", "8f", 0.0757, 0.2509, 0.2486], ["Se", "8f", 0.1675, 0.2377, 0.5877], ["O", "4e", 0, 0.0173, 0.25], ["O", "8f", 0.0342, 0.3575, 0.1096], ["O", "8f", 0.0966, 0.0102, 0.499], ["O", "8f", 0.1285, 0.0451, 0.7537], ["O", "8f", 0.1772, 0.4122, 0.4777], ["O", "8f", 0.2337, 0.0501, 0.1243]], "relaxed_in": "r²SCAN", "starting_structure": "a measured one from the Crystallography Open Database"}, "values": {"host_band_gap_eV": 2.98, "stable_charges": null, "transition_levels": [{"charges": "+3/+2", "above_valence_band_eV": null, "below_conduction_band_eV": null}, {"charges": "+2/0", "above_valence_band_eV": null, "below_conduction_band_eV": null}, {"charges": "0/-1", "above_valence_band_eV": 2.28, "below_conduction_band_eV": 0.7}], "formation_energy_with_fermi_level_at_valence_band_top_eV": {"+3": null, "+2": null, "+1": null, "0": 4.2, "-1": 6.47}, "formation_energy_with_fermi_level_in_mid_gap_eV": 4.2, "growth_for_these_energies": {"chemical_potentials_from_elements_at_0_K_eV": {"N": -1.03, "O": -0.44}, "in_equilibrium_with": ["elemental Au", "N₂ gas at 1000 K and 1 bar", "solid SeO₂ from the Materials Project"]}, "unpaired_electrons": {"+3": null, "+2": null, "0": 1, "-1": 0}, "capture_of_a_carrier": {"charge_before": -1, "captures": "hole", "zero_phonon_line_eV": 2.28, "relaxation_energy_eV": 0.65, "mean_phonon_energy_meV": 60, "huang_rhys_factor": null, "classical_barrier_to_nonradiative_capture_eV": null, "emission_peak_if_radiative_eV": 1.62, "emission_width_at_300_K_eV": 0.51}}, "ground_state": {"method": "r²SCAN", "program": "our DFT code", "energy_above_hull_meV_per_atom": 0, "magnetic_order": "none"}, "notes_on_the_results": {"notes": ["Charges from +3 to −1 were calculated, in a supercell of 102 atoms whose images lie 12.0 Å apart. There, at one mean-value k-point, away from Γ, VASP relaxed 19 defect structures with PBEsol, and then, with r²SCAN, the best at each charge that the defect held. A relaxation stops, often at its first step in the second functional, once it is predicted to gain under 4 meV more in the first or 8 meV in the second, and that gain is counted. One that runs out of steps may have up to 50 meV left. The size correction (after Kumagai and Oba) uses a static permittivity of 5.4 to 10.7 by axis. Of three sites it is on the one that is lowest at a charge of −1, by 0.26 and 0.83 eV in PBEsol. Its other charges were started only there, and on another site its levels may differ. Of the six sites that O has, only three were calculated.", "Aligned by the mean electrostatic potential, HSE06's valence-band top lies 0.64 eV below r²SCAN's, and its conduction-band bottom 0.46 eV above r²SCAN's, whose gap is 1.88 eV with the supercell's settings. These values leave out spin–orbit coupling, which widens the ground state's gap by 0.05 eV. Unless it is said below, a deep level stays put while those edges move, so its depth changes by that edge's shift.", "The formation energies and levels are from single points in our DFT code with r²SCAN, at the same k-point, on the structures that VASP relaxed: the perfect cell's and the defect's at charges of +3, +2, +1, 0 and −1. The elements' energies are our DFT code's too, as the chemical potentials are. The structures, the spins, the orbitals that decide which states count and the relaxation that follows a capture are VASP's. So are r²SCAN's own gap and band edges above, and the energy by which the perfect crystal traps a carrier, which therefore compares only roughly with the energies here.", "At a charge of −1, it has 1 Se at 1.73 Å and 1 Au at 1.97 Å, where O had 1 Se at 1.72 Å and 1 Au at 1.99 Å. At a charge of 0, with one unpaired electron and 76% of the atoms' spin on one N, it has 1 Se at 1.85 Å and 1 Au at 1.95 Å, where O had 1 Se at 1.72 Å and 1 Au at 1.99 Å. At a charge of +2, with one unpaired electron and 75% of the atoms' spin on one Au and one O, it has 1 O at 1.19 Å and 1 Au at 2.01 Å, where O had 1 Se at 1.72 Å and 1 Au at 1.99 Å (of which 1 Se is now 2.23 Å away), and lies 1.0 Å off the site, and one O atom has moved 1.4 Å off its site. At a charge of +3, it has 1 O at 1.18 Å and 1 Au at 2.00 Å, where O had 1 Se at 1.72 Å and 1 Au at 1.99 Å (of which 1 Se is now 2.24 Å away), and lies 1.2 Å off the site, and one O atom has moved 1.6 Å off its site.", "By these energies the crystal can't form from O₂ at 1000 K and 1 bar (−1.10 eV for O), so the growth that needs the least of that gas is taken, whether or not it is the best.", "At a charge of −1 the defect can capture a hole from the valence-band top, which frees 2.28 eV. The atoms then move, by 4.3 amu^½ Å in mass-weighted distance, and give 0.65 eV to phonons, so the emission peaks at 1.62 eV. Of that relaxation, 0.16 eV is the correction for the cell's size, mostly for the ions' polarisation beyond it. The motion and its forces are only those within the cell. By the forces that set off that motion, the phonons' mean energy is 60 meV. That makes the band 0.47 eV wide at half its height in the cold, and 0.51 eV at 300 K. The classical barrier to capture and the Huang–Rhys factor are too sensitive to the small forces that were left on the initial structure to be given. Any error in HSE06's gap passes into these energies. Stiff modes rule the phonons' mean energy, and far softer ones the atoms' motion, so a Huang–Rhys factor made from that energy couldn't be trusted. The hole is taken from its band's edge, though by this method it first traps itself in this crystal, by 0.32 eV, which would lower the zero-phonon line by as much. In our tests in GaN, this method's emission peaks were 0.15 to 0.9 eV too low.", "Not every starting structure settled in the search for a distortion that traps a hole at a charge of −1, so a lower state at a charge of 0 may have been missed.", "These further numbers aren't settled. At a charge of 0 the search for a trapped hole found one that is bound by 2.01 eV, but its level reached the gap's other edge, where this method can't follow it. The distortion that traps the hole costs 0.38 eV, so that its light would peak at 0.59 eV.", "The size correction reaches 1.6 eV, so the energy at a charge of +3 is less sure. Only the nearest neighbours are listed, so longer bonds may be left out. HSE06 often makes so wide a gap too narrow, by a few tenths of an eV or, in the widest, by over 2 eV, so levels may lie further from one edge or both than is given, and one just inside the true gap may be missed. The edges' error also passes into the formation energies of charged states, and of those with a shallow or localised carrier.", "With two or more holes, this defect may have a lower structure than the search found, since the atoms around it can then bond or move in more ways than were tried. So the values that this is likeliest to change aren't given, and the others are for the structures that were found."]}, "run_times": {"this_property": ["Our DFT code, r²SCAN single point (34 atoms, 24 k-points): 18 s on 4 vCPUs (AMD EPYC).", "Our DFT code, HSE06 single point with band energies (34 atoms, 24 k-points, bands at 3 k-points): 4.2 min on 32 vCPUs (AMD EPYC).", "Our DFT code, r²SCAN single point with band energies (34 atoms, 48 k-points, bands at 4 k-points): 16 s on 16 vCPUs (AMD EPYC).", "Our DFT code, r²SCAN DFPT Γ-point phonons, permittivity and Born charges with their ground state (34 atoms, 40 k-points, further k-points of its own for the field's response): 3.6 min on 16 vCPUs (AMD EPYC).", "pydefect, finite-size charge corrections, 29 runs: 2 to 4 s each on 4 vCPUs (AMD EPYC), summing to 79 s.", "Our DFT code, r²SCAN single point, 6 runs (102 atoms, 1 k-point): from 38 s to 3.9 min (spin-polarised) on 4 vCPUs (Intel Xeon), summing to 12 min.", "Its runs, timed or not, include those on the perfect crystal, and any on an element, but not those behind its hull of competing phases."]}}